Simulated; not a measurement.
{"fragment": "CH3C(CH2)(CH3)N", "formula": "C4H8N", "face": "tetragonal MoSi₂(110)", "about": "Part of a network of reactions for the thermal atomic layer deposition of MoSi2 on itself. The slab was cut from the crystal at rev-vdW-DF2's lattice (a = 3.215, c = 7.867 Å), and is 6.8 Å thick, with its lowest 50% of atoms held and Mo and Si outermost. In rev-vdW-DF2 its surface energy is 8% above that of the lowest face that was tried, (112), at chemical potentials midway between those of the film's equilibria with its two neighbouring solids. In rev-vdW-DF2's tests of this slab with Cl, CO and an adatom, a finer k-mesh than the energies' moved an energy of adsorption by up to 0.005 eV (0.2%), a wider cell (where the site was the same) by 0.007 eV (0.3%), and more held layers by 0.04 eV (2.1%), where the percentages are of those energies' mean size. The film is taken to be this form of the crystal, though it may grow in another, or be amorphous.", "method": "Plane-wave PAW DFT. rev-vdW-DF2 made the structures and vibrations, from starts that learned potentials proposed, and r²SCAN+rVV10, optB88-vdW and RPBE are single points on those structures. optB88-vdW is close kin to rev-vdW-DF2, so their agreement shows little, and RPBE has no dispersion, so it binds large fragments too weakly. A star marks what is adsorbed. Each fragment is alone in its cell on a clean face, where a film that grows is crowded and rough. Energies are electronic, with no zero-point energy unless they say so. The slab is Mo28Si56, with its lowest 42 atoms held, in a cell of 1.25 nm² by 25 Å, with a dipole correction. Its k-mesh is 2×2 shifted for structures and 3×3 for energies, which are extrapolated from a Gaussian smearing of 0.2 eV. Each energy had a search for lower electronic states. rev-vdW-DF2's also tested for a magnet, and the other methods have spin only where it found one. Free molecules and solids were relaxed in rev-vdW-DF2 too, in cells and meshes of their own, and each method has one cutoff for them and the slab. Atoms count as bonded within 1.22 times the sum of their covalent radii plus 0.1 Å, and hollows of different stacking aren't told apart. Wavenumbers are with the slab held still, so by the reduced mass the stretch of a bond to one of its atoms is too low, by up to about half where that atom is much the lighter.", "search": "The learned potential PET-MAD relaxed 112 starts, which were made by docking it at random sites. It then tried 96 changes to the lowest. Another learned potential relaxed 144 more starts. DFT relaxed 3 of the proposed structures.", "known_errors": ["Against 9 binding energies of H, O and small molecules on Ru, Rh and Ir, derived from measurements, the mean absolute error was 0.33 eV (29% of the mean size) in rev-vdW-DF2, 0.49 (43%) in r²SCAN+rVV10, 0.33 (29%) in optB88-vdW and 0.29 (25%) in RPBE. In rev-vdW-DF2, all of them were too strong. RPBE's error is mostly that of NH₃ and two alkanes, which it binds too weakly or not at all. In rev-vdW-DF2, 7 differences between them of over 0.2 eV (0.61 on average) were 25% off, and 100% had the right sign. So rev-vdW-DF2 missed our pass mark (0.2 eV and 25%, with differences under 50% off and 85% right in sign). Trends between faces are barely tested. No measured case had a halogen, a precursor or a large ligand, or was on Mo or a compound.", "A random 75 early fragments were searched again, about three times as hard and from another seed. In rev-vdW-DF2 that found a state over 0.1 eV lower (3% of a mean formation energy) in 6 of them, by at most 0.8 eV. The larger ones among them had had about 50 to 65 starts on PET-MAD, where later ones have 112."], "first_starts_that_became_something_else_on_PET-MAD": {"cyclo[C(CH3)2CH2N]*": 26}, "formation_energy_eV": {"reaction": "4 CH4(g) + NH3(g) → CH3C(CH2)(CH3)N* + 5.5 H2(g)", "rev-vdW-DF2": 1.95, "r²SCAN+rVV10": 2.34, "optB88-vdW": 1.88, "RPBE": 3.89, "range": "2.01 eV, 80% of their mean size (0.46 eV without RPBE)", "signs": "agree"}, "in_rev-vdW-DF2": {"bonded": "C to 1 Mo; N to 1 Mo and 2 Si", "bonds_to_the_slab_Å": {"C1–Mo(s)": [2.28], "N13–Si(s)": [1.83, 1.83], "N13–Mo(s)": [2.4]}, "own_bonds_Å": {"C1–C4": 1.54, "C4–C5": 1.52, "C4–C9": 1.52, "C4–N13": 1.53}, "bader_charge_e": -1.72, "bader_charges_e": {"C1": -0.28, "C4": 0.3, "C5": 0.02, "C9": 0.02, "N13": -1.73}, "work_function_eV": {"clean": 4.45, "with_it": 4.19}, "d_band_centre_of_the_bonded_atoms_when_clean_eV": -0.11, "largest_move_of_a_slab_atom_Å": 0.16, "wavenumbers_cm-1": "79 93 99 231 247 268 284 322 384 411 504 560 572 643 779 857 911 945 970 994 1017 1114 1183 1234 1343 1360 1401 1418 1421 1436 1442 2914 2916 2955 2976 2977 3003 3007 3011", "poses_and_their_eV_above_it_on_the_structures_mesh": [["C to 1 Mo; N to 1 Mo and 2 Si", 0.0], ["C to 1 Mo; N to 1 Mo and 2 Si", 0.15], ["C to 1 Mo; N to 2 Mo and 2 Si", 0.27]], "structure_Å": "C1 0.00 0.00 2.26; H2 0.97 0.30 2.69; H3 -0.78 0.65 2.69; C4 -0.29 -1.50 2.50; C5 0.84 -2.22 3.22; H6 0.93 -1.84 4.25; H7 1.81 -2.05 2.71; H8 0.66 -3.30 3.26; C9 -1.62 -1.74 3.22; H10 -1.56 -1.35 4.25; H11 -2.44 -1.22 2.71; H12 -1.85 -2.81 3.25; N13 -0.40 -2.07 1.09; Mo(s) 0.00 0.02 -0.02; Si(s) 0.94 -2.49 -0.08; Si(s) -1.80 -1.97 -0.08"}, "run_times": ["a search for a fragment's poses with the learned potential PET-MAD (97 atoms): 519 s on 16 vCPUs (AMD EPYC).", "relaxations with a learned potential, and not DFT (97 atoms): 17 s on one shared H100.", "rev-vdW-DF2 relaxation of a slab, 4 runs (84 to 97 atoms): 23 to 455 s each on 16 vCPUs (AMD EPYC, Intel Xeon).", "rev-vdW-DF2 single point on a slab, with a search for lower electronic states, 3 runs (84 to 97 atoms): 23 to 313 s each on 16 vCPUs (AMD EPYC).", "r²SCAN+rVV10 single point on a slab, with a search for lower electronic states, 2 runs (84 to 97 atoms): 89 to 250 s each on 16 vCPUs (AMD EPYC, Intel Xeon).", "optB88-vdW single point on a slab, with a search for lower electronic states, 2 runs (84 to 97 atoms): 34 to 51 s each on 16 vCPUs (AMD EPYC).", "RPBE single point on a slab, with a search for lower electronic states, 2 runs (84 to 97 atoms): 31 to 37 s each on 16 vCPUs (AMD EPYC).", "rev-vdW-DF2 force constants of an adsorbate by finite differences in the DFT code, 3 runs (97 atoms): 393 to 558 s each on 16 vCPUs (AMD EPYC, Intel Xeon)."]}